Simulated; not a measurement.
{"formula": "MgSiP2", "space_group": "I-42d", "property": "a U for most anions' p and metals' d shells, and the gap", "method": {"name": "ACBN0, starting from the crystal as relaxed in r²SCAN", "program": "Octopus 16.4; Quantum ESPRESSO 7.5", "run_in": "PBEsol+U by ACBN0", "as_run": ["Octopus calculated a U, less its J, for each shell below, from its own orbitals and occupations by ACBN0, self-consistently in PBEsol, without spin or spin–orbit coupling and with no atom moved."], "by_quantity": ["band gap: PBEsol with ACBN0's U's"], "in_general": "ACBN0 gives most anions' p shells and most metals' filled or filling d shells a U, from their Hartree–Fock energy, self-consistently in PBEsol without spin–orbit coupling. Its orbitals aren't orthogonalised, which can change gaps by 1 eV. A magnet starts from its ground state's order, and its orbitals' states aren't searched. On 67 crystals, four magnetic, our tests missed measured gaps by 0.5 eV on average, and by up to 2.4. Octopus calculates the U's and the bands, and Quantum ESPRESSO checks the gap with the same U's. Our own scripts read the gaps from them."}, "notes": ["Octopus calculated a U, less its J, for each shell below, from its own orbitals and occupations by ACBN0, self-consistently in PBEsol, without spin or spin–orbit coupling and with no atom moved.", "Hubbard U: P 3p 3.69 eV. No other shell gets one. A state counts towards a U by its share on that shell, so the U is smaller, often by half, where the shell's band mixes with another.", "The band edges were sought on the k-mesh, and at the ground state's own edges and nearest valleys."], "values": {"band_gap_by_ACBN0_in_eV": 2.06, "mean_U_of_the_most_electronegative_anion's_p_shell_by_ACBN0_in_eV": 3.7}, "structure": {"cell": {"a": 5.721, "c": 10.195}, "sites": [["Mg", "4a", 0, 0, 0], ["Si", "4b", 0, 0, 0.5], ["P", "8d", 0.2927, 0.25, 0.125]], "relaxed_in": "r²SCAN", "starting_structure": "a calculated one from the Open Quantum Materials Database"}, "notes_on_the_results": {"notes": ["Band gap: those U's give 2.06 eV (Quantum ESPRESSO, which checks it, gives 2.07 eV). It is direct. In plain PBEsol, on the same structure, the gap is 1.22 eV."]}, "run_times": {"this_calculation": ["Octopus, PBEsol ACBN0 self-consistent DFT+U ground state with a second run without U (8 atoms, 32 k-points, 38×34×38 real-space grid): 4.7 min on 16 vCPUs (Intel Xeon)."]}}